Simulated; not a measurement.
{"title": "The resistivity that dilute O adds to Re2Al", "method": "Plane-wave PAW DFT in our DFT code, at 570 eV with a Fermi–Dirac smearing of 0.1 eV. In a small cell of 75 sites, r²SCAN relaxed each defect from one or more shaken starts with no symmetry, and the lowest end was searched for lower electronic and magnetic states in each functional but LAK, which is run without spin, and only where r²SCAN finds no moment. A moment that gains under 0.01 eV is dropped. That form, and up to two within 0.2 eV of it, were then relaxed with their symmetry held in a large cell of 216 sites at the crystal's own lattice, which chose between them. The resistivity is that of a lone defect in the infinite metal, to all orders in the large cell's self-consistent potential (on 3×3×3 k-points), and is averaged over its equivalent sites and orientations. One at.% is one defect for each 100 of the crystal's atoms. PBEsol, RPBE and LAK take the same structure, scaled to their own volume of the crystal. It's the cold, dilute limit, with no phonons, clusters or Kondo effect, and with no spin–orbit coupling unless that is named.", "our tests": "In our r²SCAN tests on about ten symmetric defects in six good metals, a denser mesh or a smearing of 0.04 eV changed the resistivity by at most 2%, and a cell of half the size by at most 4% (or 5% for one very weak scatterer). On 28 impurities' places, about twice as many fresh starts of the same kinds found nothing lower by more than about 0.01 eV, but other kinds of start often did. The functionals' spread is no bound on the error. Every guest between the sites also had a separate search, which began with it in a host atom's place. That found a lower form for about one in twelve, all in compounds, and their records give that form or tell of it. About half of all the guests between the sites also had a wider search in VASP, which led to a form lower than ours for about 4% of them, so some of the rest probably have one too. Where H, B, C, N, O, F, P, S, Cl or Ar stands for a host atom, it was also searched from farther off that site. That found a lower form or pair at about one site in five, as their records say. Other guests had that search only in a few roomy hosts. About 600 of the searched sites also had a wider search in VASP, which led to a still lower form or pair at about 4% of them, so some of the rest probably have one too.", "lab check": "This method passed its lab check on elemental metals. The main method differed from the measured residual resistivities of 67 solutes and vacancies, in 12 elemental metals, by 30% on average, where our limit for passing is 35%. The 6 vacancies were off by a factor of 1.6 on average (5 too high), and the 12 solutes in cobalt by a factor of 1.6 on average (11 too low). The worst was a magnetic solute, too low by a factor of 4.9 in r²SCAN, but within a quarter in three other functionals. The main method differed from 6 less certain values, among them Ru's only two, by a factor of 2.3 on average. We found no measurement for Rh, Ir or a compound.", "host": {"formula": "Re2Al", "structure": "C11b", "space group": "I4/mmm (139)", "a, b and c in r²SCAN, Å": [2.985, 2.985, 9.565]}, "defects": [{"defect": "O between the sites", "the added resistivity in the dilute limit, in µΩ·cm per at.%, as a mean over directions": {"r²SCAN": 16.5, "PBEsol": 16.4, "RPBE": 16.8, "LAK": 17.3}, "the methods' range, as % of their mean": 5, "that resistivity along each axis, in r²SCAN": {"a": 15.6, "c": 18.3}, "that resistivity from the small cell, in r²SCAN": {"relaxed": 16.2, "relaxed, with spin–orbit coupling": 17.2}, "the relaxed defect, in r²SCAN": {"nearest atoms' distances from it, Å (and those of their sites in the perfect crystal)": ["2 Al at 1.79 (1.49)"], "largest move of a host atom, Å": 0.29, "swelling of the crystal at a fixed number of sites, Å³, from the stress": 6.4, "Bader charge, e": -1.59, "host atoms' median Bader charges, e": {"Al": 2.13, "Re": -1.07}}, "search": {"starts": 7, "of which ended in this form": 2, "next lowest ends, in r²SCAN": [{"eV higher, in the small cell": 0.32, "nearest atoms": {"Al": 2, "Re": 2}, "shortest distance, Å": 1.84}, {"eV higher, in the small cell": 1.57, "nearest atoms": {"Al": 1, "Re": 3}, "shortest distance, Å": 1.74}]}}, {"defect": "O bound to a vacancy on the Al site", "the added resistivity in the dilute limit, in µΩ·cm per at.%, as a mean over directions": {"r²SCAN": 25.4, "PBEsol": 24.6, "RPBE": 25.4, "LAK": 27.3}, "the methods' range, as % of their mean": 11, "that resistivity along each axis, in r²SCAN": {"a": 22.9, "c": 30.5}, "that resistivity from the small cell, in r²SCAN": {"relaxed": 23.1, "with the host's atoms left on their sites": 20.9, "relaxed, with spin–orbit coupling": 24.2}, "the relaxed defect, in r²SCAN": {"nearest atoms' distances from it, Å (and those of their sites in the perfect crystal)": ["1 Al at 1.80 (1.55)", "4 Re at 2.20 (2.20)"], "largest move of a host atom, Å": 0.25, "distance from the site's middle, Å": 1.43, "swelling of the crystal at a fixed number of sites, Å³, from the stress": -0.2, "Bader charge, e": -1.39, "host atoms' median Bader charges, e": {"Al": 2.12, "Re": -1.07}}, "search": {"starts": 6, "of which ended in this form": 4, "next lowest ends, in r²SCAN": [{"eV higher, in the small cell": 1.01, "nearest atoms": {"Re": 5}, "shortest distance, Å": 2.03}, {"eV higher, in the small cell": 4.0, "nearest atoms": {"Re": 5}, "shortest distance, Å": 2.02}]}}, {"defect": "O bound to a vacancy on the Re site", "the added resistivity in the dilute limit, in µΩ·cm per at.%, as a mean over directions": {"r²SCAN": 33.3, "PBEsol": 32.6, "RPBE": 33.3, "LAK": 34.9}, "the methods' range, as % of their mean": 7, "that resistivity along each axis, in r²SCAN": {"a": 27.0, "c": 45.8}, "that resistivity from the small cell, in r²SCAN": {"relaxed": 34.8, "with the host's atoms left on their sites": 35.0, "relaxed, with spin–orbit coupling": 37.2}, "the relaxed defect, in r²SCAN": {"nearest atoms' distances from it, Å (and those of their sites in the perfect crystal)": ["4 Al at 2.01 (2.13)", "1 Re at 2.06 (1.89)"], "largest move of a host atom, Å": 0.18, "distance from the site's middle, Å": 1.35, "swelling of the crystal at a fixed number of sites, Å³, from the stress": -0.5, "Bader charge, e": -1.7, "host atoms' median Bader charges, e": {"Al": 2.13, "Re": -1.06}}, "search": {"starts": 10, "of which ended in this form": 2, "next lowest ends, in r²SCAN": [{"eV higher, in the large cell": 0.15, "nearest atoms": {"Re": 3, "Al": 2}, "shortest distance, Å": 2.05}, {"eV higher, in the large cell": 0.26, "nearest atoms": {"Al": 1, "Re": 4}, "shortest distance, Å": 1.86}]}}], "where it sits": {"about": "Each place's energy over the lowest one's, in eV, with any host atom that it replaces returned to the crystal. Vibrations are left out, and this doesn't say how much dissolves. The energies depend on the host's chemical potentials, and are given at the two outer bounds, where one of its own point defects costs nothing. A compound that forms a second phase first can stop an eV or more short of either. A functional is left out if those defects lack it, or if in it they would form by themselves. A place that is lowest at both bounds is lowest at any composition, and otherwise these don't settle it.", "at the bound that is rich in Re": {"between the sites": {"r²SCAN": 0.0, "PBEsol": 0.0, "RPBE": 0.0}, "bound to a vacancy on the Al site": {"r²SCAN": 0.54, "PBEsol": 0.56, "RPBE": 0.4}, "bound to a vacancy on the Re site": {"r²SCAN": 1.64, "PBEsol": 1.59, "RPBE": 1.28}}, "at the bound that is rich in Al": {"between the sites": {"r²SCAN": 0.0, "PBEsol": 0.0, "RPBE": 0.0}, "bound to a vacancy on the Al site": {"r²SCAN": 2.36, "PBEsol": 2.41, "RPBE": 2.14}, "bound to a vacancy on the Re site": {"r²SCAN": 0.73, "PBEsol": 0.67, "RPBE": 0.41}}, "halfway between those": {"between the sites": {"r²SCAN": 0.0, "PBEsol": 0.0, "RPBE": 0.0}, "bound to a vacancy on the Al site": {"r²SCAN": 1.45, "PBEsol": 1.49, "RPBE": 1.27}, "bound to a vacancy on the Re site": {"r²SCAN": 1.18, "PBEsol": 1.13, "RPBE": 0.85}}}, "series": ["The resistivity of O between the sites in conductors for wiring", "The resistivity of foreign atoms between the sites of Re2Al", "The resistivity of O in place of an atom in conductors for wiring", "The resistivity of foreign atoms on the Al site of Re2Al", "The resistivity of foreign atoms on the Re site of Re2Al"], "structures, in r²SCAN": {"crystal": {"primitive vectors, Å": [[-2.9847, 0.0, 0.0], [0.0, 2.9847, 0.0], [1.4924, -1.4924, -4.7823]], "atoms, Å": ["Al 0 0 0", "Re -1.4924 1.4924 -1.6189", "Re 0 0 -3.1634"], "supercell, in primitive vectors": [[4, 4, 2], [4, -2, 2], [2, 2, -2]]}, "O between the sites": {"place in the crystal, Å": [0.0, 1.492, 0.0], "nearest atoms, from there": ["O 0 0 0", "Al 0 -1.787 0", "Al 0 1.787 0", "Re -1.607 0 -1.596", "Re -1.607 0 1.596", "Re 1.607 0 -1.596", "Re 1.607 0 1.596", "Al -3.041 -1.545 0", "Al -3.041 1.545 0", "Al 3.041 -1.545 0", "Al 3.041 1.545 0", "Re 0 -1.481 -3.125", "Re 0 -1.481 3.125", "Re 0 1.481 -3.125", "Re 0 1.481 3.125", "Re 1.509 3.005 1.623", "Re 1.509 -3.005 1.623", "Re -1.509 3.005 1.623", "Re -1.509 3.005 -1.623", "Re -1.509 -3.005 1.623", "Re -1.509 -3.005 -1.623", "Re 1.509 3.005 -1.623", "Re 1.509 -3.005 -1.623", "Al 0 4.522 0", "Al 0 -4.522 0"]}, "O bound to a vacancy on the Al site": {"place in the crystal, Å": [0.0, 0.0, 0.0], "nearest atoms, from there": ["O 0 1.435 0", "Re -1.56 1.46 -1.545", "Re 1.486 -1.49 1.59", "Re -1.486 -1.49 1.59", "Re -1.486 -1.49 -1.59", "Re -1.56 1.46 1.545", "Re 1.56 1.46 -1.545", "Re 1.486 -1.49 -1.59", "Re 1.56 1.46 1.545", "Al 0 -2.981 0", "Al -3.04 -0.063 0", "Al 3.04 -0.063 0", "Re 0 -0.006 -3.095", "Re 0 -0.006 3.095", "Al 0 3.236 0", "Al -2.999 -2.995 0", "Al 2.999 -2.995 0", "Re 0 2.964 -3.104", "Re 0 2.964 3.104", "Al -3.039 3.032 0", "Al 3.039 3.032 0", "Re -2.98 0.011 -3.127", "Re -2.98 0.011 3.127", "Re 2.98 0.011 -3.127", "Re 2.98 0.011 3.127", "Re 0 -2.981 3.135", "Re 0 -2.981 -3.135"]}, "O bound to a vacancy on the Re site": {"place in the crystal, Å": [-1.492, 1.492, -1.619], "nearest atoms, from there": ["O 0 0 1.35", "Al 1.416 -1.416 1.525", "Al -1.416 -1.416 1.525", "Al -1.416 1.416 1.525", "Al 1.416 1.416 1.525", "Re 1.471 -1.471 -1.494", "Re -1.471 -1.471 -1.494", "Re -1.471 1.471 -1.494", "Re 1.471 1.471 -1.494", "Re -3.031 0 -0.048", "Re 0 3.031 -0.048", "Re 0 -3.031 -0.048", "Re 3.031 0 -0.048", "Al 0 0 -3.117", "Re 0 0 3.414", "Re -2.988 2.988 0.016", "Re 2.988 2.988 0.016", "Re -2.988 -2.988 0.016", "Re 2.988 -2.988 0.016", "Al -2.98 0 -3.156", "Al 0 -2.98 -3.156", "Al 2.98 0 -3.156", "Al 0 2.98 -3.156", "Re 0 2.957 3.213", "Re 0 -2.957 3.213", "Re -2.957 0 3.213", "Re 2.957 0 3.213"]}}, "run_times": ["r²SCAN relaxation of the perfect crystal in our DFT code (3 atoms): 24 s on 8 vCPUs (AMD EPYC).", "r²SCAN relaxations from several starts, without symmetry, in our DFT code, 3 runs (75 to 76 atoms): 1,389 to 8,271 s each on 16 vCPUs (AMD EPYC, Intel Xeon).", "r²SCAN search for lower electronic states in our DFT code, 3 runs (75 to 76 atoms): 444 to 828 s each on 16 vCPUs (AMD EPYC, Intel Xeon 6975P-C).", "PBEsol stresses of the perfect crystal, for its volume, in our DFT code (3 atoms): 29 s on 8 vCPUs (AMD EPYC).", "PBEsol search for lower electronic states in our DFT code, 3 runs (75 to 76 atoms): 172 to 888 s each on 16 vCPUs (AMD EPYC, Intel Xeon).", "RPBE stresses of the perfect crystal, for its volume, in our DFT code (3 atoms): 27 s on 8 vCPUs (AMD EPYC).", "RPBE search for lower electronic states in our DFT code, 3 runs (75 to 76 atoms): 183 to 388 s each on 16 vCPUs (AMD EPYC, AMD EPYC 9755).", "r²SCAN relaxation in our DFT code, 5 runs (216 to 217 atoms): 435 to 1,149 s each on 16 vCPUs (AMD EPYC, AMD EPYC 9755, AMD EPYC 9R45, Intel Xeon 6975P-C).", "r²SCAN residual resistivity in our DFT code, 8 runs (75 to 217 atoms): 108 to 573 s each on 16 vCPUs (AMD EPYC, Intel Xeon, Intel Xeon 6975P-C, Intel Xeon Platinum 8488C).", "PBEsol residual resistivity in our DFT code, 3 runs (216 to 217 atoms): 262 to 899 s each on 16 vCPUs (AMD EPYC, Intel Xeon, Intel Xeon 6975P-C).", "RPBE residual resistivity in our DFT code, 3 runs (216 to 217 atoms): 315 to 637 s each on 16 vCPUs (AMD EPYC, AMD EPYC 9755).", "LAK stresses of the perfect crystal, for its volume, in our DFT code (3 atoms): 47 s on 8 vCPUs (Intel Xeon).", "LAK residual resistivity in our DFT code, 2 runs (216 to 217 atoms): 472 to 1,200 s each on 16 vCPUs (AMD EPYC, Intel Xeon).", "r²SCAN+SOC residual resistivity in our DFT code, 2 runs (75 to 76 atoms): 1,026 to 1,176 s each on 16 vCPUs (AMD EPYC 9755, Intel Xeon 6975P-C).", "r²SCAN single point on the perfect supercell in our DFT code, 2 runs (75 to 216 atoms): 26 to 47 s each on 16 vCPUs (AMD EPYC).", "PBEsol single point on the perfect supercell in our DFT code (216 atoms): 90 s on 16 vCPUs (Intel Xeon 6975P-C).", "RPBE single point on the perfect supercell in our DFT code (216 atoms): 71 s on 16 vCPUs (Intel Xeon).", "r²SCAN stresses of the perfect crystal, for its volume, in our DFT code (3 atoms): 16 s on 8 vCPUs (AMD EPYC).", "LAK residual resistivity in our DFT code, in which at least one calculation stopped for want of memory: 644 s on 16 vCPUs (Intel Xeon).", "LAK residual resistivity in our DFT code (216 atoms): 30 s on one H100.", "r²SCAN+SOC residual resistivity in our DFT code, in which at least one calculation stopped for want of memory: 809 s on 16 vCPUs (Intel Xeon 6975P-C).", "r²SCAN+SOC residual resistivity in our DFT code (75 atoms): 43 s on one H100."]}